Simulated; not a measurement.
{"formula": "UIrPt4", "space_group": "F-43m", "property": "relaxed structure and formation energy", "method": {"name": "r²SCAN", "program": "dft", "known_error": "On compounds of Pa to Cm in our tests, with or without rVV10, it missed over 50 measured formation enthalpies by 0.07 to 0.08 eV per atom and 147 volumes by 2.2% on average."}, "notes": ["A learned potential took the relaxation's first steps, and DFT finished it. No distortion of lower symmetry was looked for, except any that an order of spins or orbitals brings, so the crystal may be unstable against one.", "The values with spin–orbit coupling rest on a further run, with no atom moved and the spins started along c. All the others leave it out. With Pa to Cm we haven't tested the coupling's effect on the formation energy, which can differ much between functionals.", "The hull is built from a list of measured and predicted phases of these elements, in the same method. Most of those were relaxed by a learned potential and then loosely by DFT, which in a few left the potential's cell as it was.", "In our tests the cohesive energies of 22 transition metals missed by 0.4 eV per atom on average, and a compound carries its elements' errors in proportion.", "In our tests the cohesive energies of Th to Cm missed by up to 1 eV per atom.", "The states at the Fermi level are averaged over about 0.1 eV.", "The formation energy is relative to α-U, fcc Ir and fcc Pt.", "Our list of phases has no other structure of this formula, so none was compared.", "A partly filled 5f shell has several states in r²SCAN, and a calculation can end in one that is up to 0.1 eV per atom above the lowest, with another gap and another ranking of the magnetic orders. In our tests, r²SCAN's volumes for metals with moments on uranium ran from 4% too small to 7% too large.", "The moments on uranium are the spins alone, without the orbital moment, which opposes the spin and is usually as large or larger. The real moments on uranium, and their order, may be quite different, and in many such metals they vanish.", "Uranium has no stable isotope, so this crystal is radioactive.", "DFT can miss strong correlation in the 5f bands of uranium, so the real states at the Fermi level may be quite different.", "The magnetic orders were compared without spin–orbit coupling, which is strong on Ir, and can change which is lowest.", "r²SCAN can give a metal moments that are too large, or that the real one lacks, and can choose the wrong order."], "structure": {"cell": {"a": 7.441}, "sites": [["U", "4a", 0, 0, 0], ["Ir", "4c", 0.25, 0.25, 0.25], ["Pt", "16e", 0.6245, 0.6245, 0.6245]], "relaxed_in": "r²SCAN", "before_relaxation": {"source": "a calculated one from the Materials Project", "space_group": "F-43m", "cell": {"a": 7.462}, "sites": [["U", "4a", 0, 0, 0], ["Ir", "4c", 0.25, 0.25, 0.25], ["Pt", "16e", 0.6247, 0.6247, 0.6247]]}}, "values": {"formation_energy_eV_per_atom": -0.399, "energy_above_hull_meV_per_atom": 207, "cohesive_energy_eV_per_atom": 6.28, "band_gap_eV": 0.0, "states_at_fermi_level_per_eV_per_atom": 0.88, "unenhanced_sommerfeld_coefficient_mJ_per_K2_per_mol_of_atoms": 2.08, "density_g_per_cm3": 19.51, "volume_Å3_per_atom": 17.17, "magnetic_order": "ferrimagnetic", "kind_of_order_is_decided_in_this_method": true, "net_moment_μB_per_formula_unit": 0.23, "formation_energy_with_spin_orbit_eV_per_atom": -0.417, "band_gap_with_spin_orbit_eV": 0.0, "states_at_fermi_level_with_spin_orbit_per_eV_per_atom": 1.01, "dimensions_of_bonding": 3, "is_polar": false, "nearest_neighbours_Å": {"Pt–Pt": 2.62, "Ir–Pt": 3.08, "U–Pt": 3.09}, "neighbours": {"U": "12 Pt at 3.09 Å and 4 Ir at 3.22 Å", "Ir": "12 Pt at 3.08 Å and 4 U at 3.22 Å", "Pt": "6 Pt (3 at 2.62 and 3 at 2.64 Å), 3 Ir at 3.08 Å and 3 U at 3.09 Å [icosahedron]"}, "lowest_mixture_of_other_formulas": [{"formula": "UPt5", "space_group": "F-43m", "share_of_atoms": 0.5, "formation_energy_eV_per_atom": -0.625, "structure_is_from": "the Materials Project"}, {"formula": "UPt3", "space_group": "P6_3/mmc", "share_of_atoms": 0.333, "formation_energy_eV_per_atom": -0.881}, {"formula": "Ir", "share_of_atoms": 0.167}], "energy_above_that_mixture_meV_per_atom": 207}, "measured": ["Measured: Sommerfeld coefficient 7.5 mJ/(K²·mol of atoms) (AuBe5 type, low-temperature C/T, below 2 K or extrapolated to 0 K).", "Measured: band gap 0 eV (AuBe5 type, a metal, no gap)."], "notes_on_the_results": {"notes": ["The relaxed crystal is itself among the listed phases, one from the Materials Project, and the Materials Project or the COD lists a sample in its space group."]}, "run_times": {"relaxation_and_ground_state": ["r²SCAN single point, 9 runs: from 9 s (6 atoms, 7×7×7 k-mesh, light settings) to 4.5 min (12 atoms, 256 k-points, spin-polarised, light settings) on 4 vCPUs (AMD EPYC), summing to 11 min.", "r²SCAN single point, 3 runs (spin-polarised, light settings): from 67 s (12 atoms, 216 k-points) to 2.3 min (24 atoms, 108 k-points) on 16 vCPUs (AMD EPYC), summing to 5.0 min.", "r²SCAN relaxation (6 atoms, 7×7×7 k-mesh, spin-polarised, 5 steps): 90 s on 4 vCPUs (AMD EPYC).", "r²SCAN single point with band energies (6 atoms, 1,024 k-points, bands at 83 k-points, spin-polarised): 1.9 min on 4 vCPUs (AMD EPYC).", "r²SCAN single point with density of states (6 atoms, 6×6×6 k-mesh, 12×12×12 k-mesh for the density of states, spin-polarised): 30 s on 4 vCPUs (AMD EPYC).", "r²SCAN+SOC single point with density of states (6 atoms, 6×6×6 k-mesh, 12×12×12 k-mesh for the density of states): 2.0 min on 16 vCPUs (AMD EPYC).", "Together these used 2.9 vCPU-hours."]}}